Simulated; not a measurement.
{"step": "Ni(CH2CHCH2)* → Ni(CH2CHCH)* + H*", "face": "NiAl(100)", "about": "Part of a network of reactions for the thermal atomic layer deposition of NiAl on itself. The slab was cut from the crystal at rev-vdW-DF2's lattice (a = 2.881 Å), and is 8.6 Å thick, with its lowest 57% of atoms held and Al outermost. In rev-vdW-DF2 its surface energy is 26% above that of the lowest face that was tried, (110), at chemical potentials midway between those of the film's equilibria with its two neighbouring solids. In rev-vdW-DF2's tests of this slab with Cl, CO and an adatom, a finer k-mesh than the energies' moved an energy of adsorption by up to 0.02 eV (1.4%), a wider cell (where the site was the same) by 0.007 eV (0.4%), and more held layers by 0.03 eV (1.9%), where the percentages are of those energies' mean size.", "method": "Plane-wave PAW DFT in our DFT code. rev-vdW-DF2 made the structures and vibrations, from starts that learned potentials proposed, and r²SCAN+rVV10, optB88-vdW and RPBE are single points on those structures. optB88-vdW is close kin to rev-vdW-DF2, so their agreement shows little, and RPBE has no dispersion, so it binds large fragments too weakly. A star marks what is adsorbed. Each fragment is alone in its cell on a clean face, where a film that grows is crowded and rough. Energies are electronic, with no zero-point energy unless they say so. The slab is Al48Ni36, with its lowest 48 atoms held, in a cell of 1.00 nm² by 25 Å, with a dipole correction. Its k-mesh is 2×2 shifted for structures and 3×3 shifted for energies, which are extrapolated from a Gaussian smearing of 0.2 eV. Each energy had a search for lower electronic states. rev-vdW-DF2's also tested for a magnet, and the other methods have spin only where it found one. Wavenumbers are with the slab held still, so by the reduced mass the stretch of a bond to one of its atoms is too low, by up to about half where that atom is much the lighter. Reactants and products are each at their lowest found, and apart, from runs that aren't among those timed here. Atoms count as bonded within 1.22 times the sum of their covalent radii plus 0.1 Å, and hollows of different stacking aren't told apart.", "search": "The learned potential PET-MAD began 18 scans and 40 guesses with the bonds half made, and refined the lowest, which it also tried at 24 other places. Another learned potential climbed from 32 copies of the lowest tops. DFT tried 2 of the lowest paths, and a lower one may exist. Moves between sites and conformers are taken to be faster than the step. One calculator jumped between all these structures, which is the likely cause of any warning on its trajectory's energy.", "known_errors": ["Against 15 barriers of small molecules on Ru, Rh, Ir and NiAl, derived from measurements (three are those of functionals that match molecular beams, one of them RPBE), the mean absolute error was 0.41 eV (46% of the mean size) in rev-vdW-DF2, 0.50 (55%) in r²SCAN+rVV10, 0.35 (39%) in optB88-vdW and 0.16 (18%) in RPBE. On average rev-vdW-DF2 put the 7 from the gas 0.56 eV (77%) too low, the 5 splittings on the surface 0.29 eV (31%) too low and the 3 recombinations 0.28 eV (22%) too high. In rev-vdW-DF2, 29 differences between them of over 0.2 eV (0.87 on average) were 58% off, and 86% had the right sign. So rev-vdW-DF2 missed our pass mark (0.2 eV and 25%, with differences under 50% off and 85% right in sign). RPBE met it. Trends between faces are barely tested. No measured case had a halogen, a precursor or a large ligand, or was on Mo or a silicide.", "In all 26 whole reactions that were checked against tabulated enthalpies (of metal halides, carbonyls and RuO₄), all four methods put the way from the gaseous precursor to the film too far uphill, by a mean 1.6 to 1.9 eV a molecule (47% to 57% of the mean size). Their spread doesn't show this error, and how it's shared among the steps is unknown.", "A random 162 steps were searched again on PET-MAD alone, about three times as hard and from another seed. In rev-vdW-DF2 its top was over 0.1 eV lower (about 14% of a typical barrier) in 24, and that much higher in 11. Only 10 of the lower ones were converged saddles that lead to the products, and those were at most 0.5 eV lower.", "As a test of the program alone, VASP made r²SCAN+rVV10 single points on the same structures for 1099 steps of smaller fragments without spin. Its barriers differed from our DFT code's by a mean 0.004 eV (0.6% of their mean size), and by at most 0.03."], "outcome": "The top is a saddle that was converged on DFT's forces, with a negative curvature along its mode. DFT relaxations from its two sides gave the structures before and after it. Those could stop at 0.05 eV/Å, so either may be a shelf and no true minimum.", "top_above_the_reactants_eV": {"rev-vdW-DF2": 0.85, "r²SCAN+rVV10": 0.91, "optB88-vdW": 0.84, "RPBE": 0.93, "range": "0.09 eV, 10% of their mean size (0.07 eV without RPBE)"}, "reaction_energy_eV": {"rev-vdW-DF2": -0.04, "r²SCAN+rVV10": -0.02, "optB88-vdW": -0.12, "RPBE": -0.03, "range": "0.10 eV, of values near zero (0.10 eV without RPBE)", "signs": "too near zero to tell"}, "rates": {"about": "By transition-state theory, at kT/h over the highest in free energy of the top and the two sides, with no tunnelling, diffusion or count of equivalent paths. Where two fragments meet, a constant is per site, and is to be multiplied by both coverages. The adsorbate's atoms vibrate harmonically on a rigid slab, with imaginary modes and those under 50 cm⁻¹ raised to that, which understates the entropy of what is loosely bound.", "°C": [200, 300, 400], "forward": {"rev-vdW-DF2_zero_point_change_to_the_top_eV": -0.2, "rev-vdW-DF2_prefactor_over_the_top_at_300_°C_per_s": "5.0e+12", "log10_rate_constant_per_s": {"rev-vdW-DF2": [5.7, 7.0, 7.9], "r²SCAN+rVV10": [5.0, 6.4, 7.4], "optB88-vdW": [5.7, 7.0, 7.9], "RPBE": [4.8, 6.2, 7.3], "range": [0.9, 0.8, 0.6], "range_without_RPBE": [0.7, 0.6, 0.5]}}, "backward": {"rev-vdW-DF2_zero_point_change_to_the_top_eV": -0.07, "rev-vdW-DF2_prefactor_over_the_top_at_300_°C_per_s": "6.3e+12", "log10_rate_constant_per_s": {"rev-vdW-DF2": [4.0, 5.6, 6.7], "r²SCAN+rVV10": [3.6, 5.2, 6.4], "optB88-vdW": [3.2, 4.9, 6.1], "RPBE": [3.3, 5.0, 6.2], "range": [0.8, 0.7, 0.6], "range_without_RPBE": [0.8, 0.7, 0.6]}}}, "in_rev-vdW-DF2": {"apart": {"Ni(CH2CHCH2)*": "Ni to 4 Al and 1 Ni; C to 1 Al (×2)", "Ni(CH2CHCH)*": "Ni to 4 Al and 1 Ni; C to 1 Al (×2)", "H*": "H to 1 Al"}, "along_the_path": {"before": {"eV_against_the_top_on_the_structures_mesh": -0.88, "parting_C7–H9_Å": 1.11, "bonded": "Ni to 4 Al and 1 Ni; C to 1 Al (×2)"}, "top": {"eV_against_the_top_on_the_structures_mesh": 0.0, "parting_C7–H9_Å": 1.66, "bonded": "Ni to 4 Al and 1 Ni; C to 1 Al (×2); H to 1 Al"}, "after": {"eV_against_the_top_on_the_structures_mesh": -0.74, "parting_C7–H9_Å": 3.38, "bonded": "Ni to 4 Al and 1 Ni; C to 1 Al (×2); H to 1 Al"}}, "at_the_top": {"bonds_to_the_slab_Å": {"Ni1–Al(s)": [2.34, 2.37, 2.38, 2.38], "Ni1–Ni(s)": [2.65], "C2–Al(s)": [2.23], "C7–Al(s)": [2.06], "H9–Al(s)": [1.87]}, "own_bonds_Å": {"Ni1–C2": 2.13, "C2–H3": 1.1, "C2–H4": 1.11, "Ni1–C5": 2.0, "C2–C5": 1.47, "C5–H6": 1.09, "Ni1–C7": 2.12, "C5–C7": 1.41, "C7–H8": 1.1}, "bader_charge_e": -2.75, "bader_charges_e": {"Ni1": -1.18, "C2": -0.5, "H3": 0.02, "H4": -0.01, "C5": -0.09, "H6": 0.04, "C7": -0.63, "H8": 0.03, "H9": -0.43}, "work_function_eV": {"clean": 4.22, "with_it": 4.06}, "d_band_centre_of_the_bonded_atoms_when_clean_eV": -1.98, "largest_move_of_a_slab_atom_Å": 0.13, "wavenumbers_cm-1": "1094i 138 142 180 186 194 236 377 410 444 536 659 727 785 877 937 967 997 1020 1143 1228 1362 1373 2768 2993 3026 3038", "structure_Å": "Ni1 0.00 0.00 1.22; C2 0.14 -1.87 2.23; H3 1.03 -2.10 2.82; H4 -0.40 -2.82 1.98; C5 -0.79 -0.90 2.82; H6 -0.66 -0.59 3.87; C7 -1.89 -0.46 2.06; H8 -2.61 0.19 2.57; H9 -2.77 -1.78 1.55; Ni(s) 0.01 0.03 -1.43; Al(s) -2.02 -0.36 0.01; Al(s) -0.33 2.04 0.07; Al(s) 2.01 0.49 0.04; Al(s) 0.50 -1.96 0.04; Al(s) -3.47 -2.74 0.11"}}, "run_times": ["a search for a fragment's poses with the learned potential PET-MAD (93 atoms): 509 s on 16 vCPUs (AMD EPYC).", "a search for a step's saddles with the learned potential PET-MAD (93 atoms): 331 s on 16 vCPUs (AMD EPYC).", "rev-vdW-DF2 search for a saddle and its ends in our DFT code, with the learned potential PET-MAD choosing the steps (93 atoms): 408 s on 16 vCPUs (AMD EPYC).", "rev-vdW-DF2 relaxation of a slab in our DFT code (84 atoms): 53 s on 16 vCPUs (Intel Xeon).", "rev-vdW-DF2 single point on a slab in our DFT code, with a search for lower electronic states, 3 runs (84 to 93 atoms): 25 to 516 s each on 16 vCPUs (AMD EPYC, Intel Xeon).", "r²SCAN+rVV10 single point on a slab in our DFT code, with a search for lower electronic states, 2 runs (84 to 93 atoms): 122 to 214 s each on 16 vCPUs (AMD EPYC, Intel Xeon).", "optB88-vdW single point on a slab in our DFT code, with a search for lower electronic states, 2 runs (84 to 93 atoms): 37 to 59 s each on 16 vCPUs (AMD EPYC, Intel Xeon).", "RPBE single point on a slab in our DFT code, with a search for lower electronic states, 2 runs (84 to 93 atoms): 38 to 58 s each on 16 vCPUs (AMD EPYC, Intel Xeon).", "searches for saddles and their ends with a learned potential, and not DFT (93 atoms): 15 s on one shared H100.", "rev-vdW-DF2 force constants of an adsorbate by finite differences in our DFT code, 2 runs (93 atoms): 328 to 336 s each on 16 vCPUs (AMD EPYC, Intel Xeon)."]}